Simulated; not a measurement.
{"formula": "C2H9MnNO7P2", "space_group": "Cc", "property": "electric field gradients and quadrupole couplings", "method": {"name": "r²SCAN+U+rVV10 (U = 1.7 eV on Mn)", "program": "dft", "known_error": "In our tests on 74 crystals, none a known magnet or with a U, 83 quadrupole couplings lay typically 10% from the measured ones, but small ones can be far off, and in four salts with nearly degenerate d orbitals Fe's Mössbauer splittings were mostly 1.6 to 3 times too large."}, "notes": ["The gradients are for atoms at rest. Vzz is the tensor's principal value of largest size. A coupling is the size of eQVzz/h, for the isotope's tabulated quadrupole moment Q (Stone, IAEA, INDC(NDS)-0833, 2021). A site's number counts its element's sites in the structure's order.", "The gradients are those of the magnetic state, whose order, uneven filling of the orbitals or slight distortion can give a site a gradient or an asymmetry that the structure's symmetry forbids. Where it makes a site's atoms differ, the largest is given. An NQR line leaves out the hyperfine field of that order, which would split it.", "Our tests had no ²H, and no ¹⁴N in a molecule. Where water or a CH₃, NH₃ or NH₄ group turns, a measured coupling is an average, and can be far smaller.", "The remaining notes are on the crystal's structure and ground state.", "In our tests on oxides of divalent Mn or Ni, the gap in r²SCAN with a U was mostly too narrow, by up to 1.8 eV.", "r²SCAN+U+rVV10 can choose the wrong magnetic order, or give one to a crystal that really has none."], "caution": "Some of these results are doubtful; see the notes after them.", "values": {"sites": {"N": {"Vzz_1e21_V_per_m2": -3.03, "asymmetry": 0.85, "isotope": "14N", "quadrupole_coupling_size_MHz": 1.5, "highest_NQR_line_MHz": 1.44}, "H1": {"Vzz_1e21_V_per_m2": 2.09, "asymmetry": 0.07, "isotope": "2H", "quadrupole_coupling_size_MHz": 0.144, "highest_NQR_line_MHz": 0.111}, "H2": {"Vzz_1e21_V_per_m2": 2.97, "asymmetry": 0.06, "isotope": "2H", "quadrupole_coupling_size_MHz": 0.205, "highest_NQR_line_MHz": 0.157}, "H3": {"Vzz_1e21_V_per_m2": 3.02, "asymmetry": 0.12, "isotope": "2H", "quadrupole_coupling_size_MHz": 0.209, "highest_NQR_line_MHz": 0.163}, "H4": {"Vzz_1e21_V_per_m2": 2.68, "asymmetry": 0.09, "isotope": "2H", "quadrupole_coupling_size_MHz": 0.186, "highest_NQR_line_MHz": 0.143}, "H5": {"Vzz_1e21_V_per_m2": 2.62, "asymmetry": 0.07, "isotope": "2H", "quadrupole_coupling_size_MHz": 0.181, "highest_NQR_line_MHz": 0.139}, "H6": {"Vzz_1e21_V_per_m2": 2.65, "asymmetry": 0.09, "isotope": "2H", "quadrupole_coupling_size_MHz": 0.183, "highest_NQR_line_MHz": 0.141}, "H7": {"Vzz_1e21_V_per_m2": 2.48, "asymmetry": 0.13, "isotope": "2H", "quadrupole_coupling_size_MHz": 0.172, "highest_NQR_line_MHz": 0.134}, "H8": {"Vzz_1e21_V_per_m2": 2.88, "asymmetry": 0.13, "isotope": "2H", "quadrupole_coupling_size_MHz": 0.199, "highest_NQR_line_MHz": 0.156}, "H9": {"Vzz_1e21_V_per_m2": 2.66, "asymmetry": 0.1, "isotope": "2H", "quadrupole_coupling_size_MHz": 0.184, "highest_NQR_line_MHz": 0.143}, "Mn": {"Vzz_1e21_V_per_m2": -2.66, "asymmetry": 0.73, "Vzz_axis": "towards a neighbouring O", "isotope": "55Mn", "quadrupole_coupling_size_MHz": 21.2, "highest_NQR_line_MHz": 5.86}, "C1": {"Vzz_1e21_V_per_m2": 3.97, "asymmetry": 0.11}, "C2": {"Vzz_1e21_V_per_m2": 3.53, "asymmetry": 0.08}, "P1": {"Vzz_1e21_V_per_m2": 3.25, "asymmetry": 0.63}, "P2": {"Vzz_1e21_V_per_m2": 0.69, "asymmetry": 0.49}, "O1": {"Vzz_1e21_V_per_m2": -10.5, "asymmetry": 0.91, "isotope": "17O", "quadrupole_coupling_size_MHz": 6.53, "highest_NQR_line_MHz": 1.75}, "O2": {"Vzz_1e21_V_per_m2": 8.4, "asymmetry": 0.13, "isotope": "17O", "quadrupole_coupling_size_MHz": 5.2, "highest_NQR_line_MHz": 1.55}, "O3": {"Vzz_1e21_V_per_m2": 7.92, "asymmetry": 0.13, "isotope": "17O", "quadrupole_coupling_size_MHz": 4.9, "highest_NQR_line_MHz": 1.47}, "O4": {"Vzz_1e21_V_per_m2": 8.08, "asymmetry": 0.16, "isotope": "17O", "quadrupole_coupling_size_MHz": 5.0, "highest_NQR_line_MHz": 1.49}, "O5": {"Vzz_1e21_V_per_m2": 8.02, "asymmetry": 0.26, "isotope": "17O", "quadrupole_coupling_size_MHz": 4.97, "highest_NQR_line_MHz": 1.47}, "O6": {"Vzz_1e21_V_per_m2": 11.1, "asymmetry": 0.71, "isotope": "17O", "quadrupole_coupling_size_MHz": 6.89, "highest_NQR_line_MHz": 1.91}, "O7": {"Vzz_1e21_V_per_m2": 8.24, "asymmetry": 0.49, "isotope": "17O", "quadrupole_coupling_size_MHz": 5.1, "highest_NQR_line_MHz": 1.47}}}, "structure": {"cell": {"a": 6.696, "b": 8.768, "c": 12.903, "beta": 95.43}, "sites": [["N", "4a", 0.0035, 0.2355, 0.0003], ["H", "4a", 0.0282, 0.2159, 0.9222], ["H", "4a", 0.096, 0.3251, 0.0239], ["H", "4a", 0.1457, 0.1339, 0.777], ["H", "4a", 0.2125, 0.0691, 0.0421], ["H", "4a", 0.2701, 0.1223, 0.4456], ["H", "4a", 0.2817, 0.1623, 0.5812], ["H", "4a", 0.4165, 0.2927, 0.8689], ["H", "4a", 0.4189, 0.3091, 0.2582], ["H", "4a", 0.4601, 0.4925, 0.5464], ["Mn", "4a", 0.1028, 0.4615, 0.743], ["C", "4a", 0.0659, 0.1004, 0.0648], ["C", "4a", 0.2944, 0.2117, 0.5044], ["P", "4a", 0.0999, 0.3568, 0.4794], ["P", "4a", 0.1094, 0.8563, 0.7036], ["O", "4a", 0.0537, 0.2178, 0.7922], ["O", "4a", 0.0534, 0.4271, 0.5805], ["O", "4a", 0.1608, 0.469, 0.4004], ["O", "4a", 0.1865, 0.3079, 0.2052], ["O", "4a", 0.2696, 0.0296, 0.2465], ["O", "4a", 0.4123, 0.2431, 0.9393], ["O", "4a", 0.4148, 0.3729, 0.7553]], "relaxed_in": "r²SCAN+U+rVV10 (U = 1.7 eV on Mn)", "starting_structure": "a measured one from the Crystallography Open Database"}, "ground_state": {"method": "r²SCAN+U+rVV10", "program": "dft", "energy_above_hull_meV_per_atom": 96, "magnetic_order": "antiferromagnetic"}, "notes_on_the_results": {"notes": ["By Löwdin's projections, Mn's d orbitals hold 5.19 electrons, and dxy + dx²−y² − (dxz + dyz)/2 − dz² is −0.01, with z along the axis of Vzz. These counts move charge from anions to cations, so they compare only between sites with like neighbours, and to about 0.03 electron. A positive imbalance makes Vzz more positive, but uneven p orbitals, which aren't counted, often outweigh it.", "Where the asymmetry is near 1, Vzz's sign and axis say little."]}, "run_times": {"this_property": ["r²SCAN+U+rVV10 single point with electric field gradients (88 atoms, 72 k-points, spin-polarised): 6.7 min on 16 vCPUs (Intel Xeon).", "r²SCAN+U+rVV10 single point (88 atoms, 72 k-points, spin-polarised): 9.2 min on 16 vCPUs (AMD EPYC).", "Together these used 4.2 vCPU-hours."]}}